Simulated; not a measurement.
{"formula": "Zn3ScAlO6", "space_group": "R3m", "property": "band gap under pressure", "method": {"name": "r²SCAN, from cells of slightly less and more volume with the shape and atoms relaxed, at 0 K", "program": "dft", "known_error": "In our tests of r²SCAN on nine mostly stiff crystals without moments, the gap's dE/d ln V was on average 1.0 eV from the measured one and its dE/dP 7 meV per GPa, though a soft crystal's error per GPa can be many times that."}, "notes": ["The remaining notes are on the crystal's structure and ground state.", "The gap in r²SCAN is typically 20 to 30% too narrow, by our tests."], "structure": {"cell": {"a": 3.216, "c": 41.128}, "sites": [["Zn", "3a", 0, 0, 0], ["Zn", "3a", 0, 0, 0.1242], ["Zn", "3a", 0, 0, 0.5213], ["Sc", "3a", 0, 0, 0.2607], ["Al", "3a", 0, 0, 0.3954], ["O", "3a", 0, 0, 0.0621], ["O", "3a", 0, 0, 0.172], ["O", "3a", 0, 0, 0.3495], ["O", "3a", 0, 0, 0.4413], ["O", "3a", 0, 0, 0.5689], ["O", "3a", 0, 0, 0.9525]], "relaxed_in": "r²SCAN", "starting_structure": "a calculated one, made by putting other elements into a structure from the Materials Project or the Crystallography Open Database and relaxing it with the learned potential PET-OMat"}, "values": {"gap_slope_with_pressure_meV_per_GPa": 16.7, "gap_slope_with_log_volume_eV": -2.92, "least_direct_gap_slope_with_log_volume_eV": -2.92, "hydrostatic_bulk_modulus_GPa": 175}, "ground_state": {"method": "r²SCAN", "program": "dft", "energy_above_hull_meV_per_atom": 38, "band_gap_eV": 2.61, "magnetic_order": "none"}, "notes_on_the_results": {"notes": ["With 2% less and more volume (steps of 0.02 in ln V), and the shape and atoms relaxed, the pressure changes by +3.65 and −3.35 GPa, which is a bulk modulus of 175 GPa. Each 1% of volume changes a by 0.35% and c by 0.30%.", "The r²SCAN gap changes by +58 meV when squeezed and by −59 meV when stretched, so dE/d ln V is −2.92 eV and dE/dP is 16.7 meV per GPa.", "The gap stays direct, so the least direct gap has nearly the same slope."]}, "run_times": {"this_property": ["r²SCAN relaxation in a fixed cell, 5 runs (11 atoms, 361 k-points): from 8 s (3 steps) to 13 s (6 steps) on 16 vCPUs (AMD EPYC), summing to 53 s.", "r²SCAN single point with band energies, 3 runs (11 atoms, 100 k-points, bands at 35 k-points): 7 to 12 s each on 4 vCPUs (AMD EPYC), summing to 27 s.", "Together these used 16 vCPU-minutes."]}}